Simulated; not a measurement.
{"formula": "Co4NiRh2Pt2", "space_group": "C2/m", "property": "plasma frequency and Fermi velocity", "method": {"name": "r²SCAN", "program": "The DFT code and BoltzTraP2 26.3.1", "known_error": "In our tests on 28 metals, its plasma frequencies missed the measured ones by 13% in the median and were mostly too high, most of all in the magnets Fe and FeSn, at 1.7 and 2.6 times the measured."}, "notes": ["BoltzTraP2 interpolated the bands from 3630 irreducible k-points. The sums over the Fermi surface are at 300 K, without spin–orbit coupling. The plasma frequency is Drude's, unscreened. All electrons are taken to have one mean free path λ, which isn't calculated. Correlations that make electrons heavier are left out.", "These are the figures of the magnetic order that is given, and can change much with that order.", "The remaining notes are on the crystal's structure and ground state.", "r²SCAN puts the magnetic metals Cr, Fe and Co too low in energy beside many of their compounds, so one that has been made can seem unstable, most of all where that element is among its competing phases.", "The magnetic orders were compared without spin–orbit coupling, which is strong on Rh, and can change which is lowest.", "r²SCAN can give a metal moments that are too large, or that the real one lacks, and can choose the wrong order."], "values": {"plasma_frequency_eV": 5.02, "rms_fermi_velocity_1e5_m_per_s": 4.13, "resistivity_times_mean_free_path_1e-16_ohm_m2": 10.3, "lowest_plasma_frequency_eV": 4.4, "highest_plasma_frequency_eV": 5.3, "resistivity_times_mean_free_path_along_best_axis_1e-16_ohm_m2": 8.86, "resistivity_times_mean_free_path_along_worst_axis_1e-16_ohm_m2": 12.7, "spin_polarisation_of_current_percent": 42}, "structure": {"cell": {"a": 11.194, "b": 3.663, "c": 5.902, "beta": 108.39}, "sites": [["Co", "4i", 0.2234, 0, 0.3452], ["Co", "4i", 0.4416, 0, 0.6619], ["Ni", "2a", 0, 0, 0], ["Rh", "4i", 0.1114, 0, 0.654], ["Pt", "4i", 0.3404, 0, 0.9923]], "relaxed_in": "r²SCAN", "starting_structure": "a calculated one from the Alexandria database"}, "ground_state": {"method": "r²SCAN", "program": "dft", "energy_above_hull_meV_per_atom": 47, "magnetic_order": "ferromagnetic"}, "notes_on_the_results": {"notes": ["The plasma frequency is 5.30 eV along b, 5.29 along [10−1] and 4.40 at 22° from the normal to the ab plane, with a root mean square of 5.02.", "The resistivity times λ is 8.86 × 10⁻¹⁶ Ω m² along b, 9.91 along [10−1] and 12.7 at 24° from the normal to the ab plane, with a harmonic mean of 10.3.", "The mean plasma frequency is 4.22 eV for the majority spin and 2.70 eV for the minority spin, which add in squares. In these sums the two spins have 0.14 and 0.58 states per eV and atom, with root-mean-square velocities of 8.02 and 2.48 × 10⁵ m/s. With one relaxation time, the current's spin polarisation is 42%, in favour of the majority spin."]}, "run_times": {"this_property": ["r²SCAN single point with band energies, 19 runs (9 atoms, 784 k-points, spin-polarised): from 29 s (bands at 403 k-points) to 54 s (bands at 404 k-points) on 16 vCPUs (AMD EPYC), summing to 14 min.", "BoltzTraP2, band interpolation and Boltzmann transport, 3 runs (9 atoms): from 27 s (17 bands, 195 irreducible k-points) to 36 s (17 bands, 1,405 irreducible k-points) on 4 vCPUs (AMD EPYC), summing to 99 s.", "BoltzTraP2, band interpolation and Boltzmann transport (9 atoms, 18 bands, 3,630 irreducible k-points): 2.1 min on 32 vCPUs (AMD EPYC).", "Together these used 4.9 vCPU-hours."]}}